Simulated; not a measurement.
{"material": "A free film of monoclinic (P2₁/c) Hf0.5Zr0.5O2 with (001) faces, 2 layers of cations thick, with its lattice free, bare", "series": ["A free film of monoclinic (P2₁/c) Hf0.5Zr0.5O2 with (001) faces, 2 layers of cations thick, bare. What changes is the strain.", "A free film of monoclinic (P2₁/c) Hf0.5Zr0.5O2 with (001) faces, with its lattice free, bare. What changes is the thickness.", "A free film of a compound in the phase monoclinic (P2₁/c) with (001) faces, 2 layers of cations thick, with its lattice free, bare. What changes is the compound.", "A free film of Hf0.5Zr0.5O2 with faces that come from the fluorite cube's {100}, 2 layers of cations thick, with its lattice free, bare. What changes is the phase and its face."], "method": "Plane-wave PAW DFT in VASP 6.6.1, with static nuclei and a 600 eV cutoff, on a neutral periodic film of Hf2Zr2O8 with 14 Å of vacuum and a dipole correction. It was cut from the crystal's r²SCAN+rVV10 structure (indexed on a cell of 5.109, 5.208 and 5.269 Å at 90.0°, 99.2° and 90.0°), with a face of 5.109 × 5.208 Å at 90.0°. Hf and Zr fill alternate planes, which cross the film. Energies are on a 2×2 k-mesh that is shifted off Γ. Levels are on a 2×2 one with Γ, which can miss a band's edge, and so are HSE06's energies, as differences from r²SCAN+rVV10's. One-shot HSE06 is HSE06's energy and levels on r²SCAN+rVV10's orbitals, without self-consistency. There is no vibrational energy, substrate or electrode. It began as the film that was found at that lattice with the help of the learned potential PET-MAD, whose search is in its own record, and r²SCAN+rVV10 then relaxed its atoms and its face's cell, with steps from PET-MAD. Areas are those before that, and its bonds are compared with the crystal's with that strain undone. That ended out of its phase, so it also freed 1 other form from that lattice. This one ended lowest, and came from another start than the first. The energy gained by freeing the lattice counts from the lower of that start and the first. Every atom was free, with no symmetry. The other functionals' values are single points on that structure and on its crystal's. By our own marks, a film keeps its phase if at most a twentieth of its middle layers' bonds break, as few are new, and as vectors they lie within 0.42 Å of the crystal's on average. A bond that moves by over 1.2 Å counts as broken.", "known_errors": ["r²SCAN+rVV10's bare surface energies, as means over Wulff shapes, against 17 measured on oxides, nearly all by calorimetry on powders: 28% off on average (our mark is 25%), and 7 are too large in size; the changes between them are 79% off (mark 50%), and 37 of 49 go the right way. This missed our marks. The measurements disagree too: monoclinic ZrO2 has 3.45 J/m² by its heat of solution (Radha et al., 2009), and 1.93 by that of adsorbing water (Drazin and Castro, 2015).", "r²SCAN+rVV10's shifts of the outer atoms, against 18 from diffraction on TiO2, Al2O3, MgO and ZnO: 64% off on average (our mark is 40%), and 12 are too large in size; 16 of 18 have the right sign. This missed our marks.", "The crystals' ionisation energies in HSE06, one-shot or self-consistent, against 9 from photoemission on oxides and GaN: 7% off on average (our mark is 10%), and 3 are too large in size; the changes between them are 71% off (mark 50%), and 24 of 27 go the right way. This missed our marks.", "A search with twice the effort, from another seed, found a lower form, by over 0.02 J/m², in 0 of 40 bare films that keep their phase. The largest gain was 0.00 J/m², or 0% of their mean surface energy.", "The records give the forms so found, but a film with no such start may have missed as much.", "In PBEsol, Quantum ESPRESSO's energies for each area differ from VASP's by 1.1% on average, in 82 of our bare films.", "On average over the 306 of our bare Hf0.5Zr0.5O2 films that had both, one-shot HSE06 differs from self-consistent HSE06 by 0.2% in the energy for each area, +0.05 eV (+0.6%) in the ionisation energy and +0.13 eV (+2.4%) in the gap."], "doubts": ["Some of these results are doubtful; see the notes after them."], "thickness_at_the_crystal's_density_nm": 0.52, "r²SCAN+rVV10_phase": "Of the 14 bonds that its middle has as cut, it has broken 0, and it has made 1 new. As vectors they lie 0.61 Å from the crystal's. The coordination there is 4.9. So it has left its phase, as it was cut.", "energies": {"about": "The film's energy over that of its crystal, for the area of its two faces, so it's their mean.", "excess_energy_J_per_m2": {"r²SCAN+rVV10": 1.063, "r²SCAN": 0.853, "PBEsol": 0.797, "LDA": 1.025, "one-shot HSE06": 0.707, "HSE06": 0.708, "spread_as_percent_of_the_main_value": 33}, "the_compound's_usual_phase": "monoclinic (P2₁/c)", "the_film's_energy_over_that_phase's_crystal_meV_per_cation": {"r²SCAN+rVV10": 883.1, "r²SCAN": 708.1, "PBEsol": 662.1, "LDA": 850.9, "one-shot HSE06": 586.7, "HSE06": 587.8}, "its_own_crystal's_part_of_that_meV_per_cation": {"r²SCAN+rVV10": 0.4, "r²SCAN": 0.3, "PBEsol": 0.1, "LDA": 0.3, "one-shot HSE06": 0.1, "HSE06": 0.1}}, "r²SCAN+rVV10_stress": {"principal_strains_percent": [7.68, -10.41], "energy_gained_by_freeing_the_lattice_meV_per_cation": 500.8}, "levels_eV": {"the_top's_vacuum_over_the_bottom's": {"r²SCAN+rVV10": 0.0, "r²SCAN": 0.0, "PBEsol": 0.0, "LDA": 0.0, "HSE06": 0.0}, "about_the_edges": "Against the vacuum beside each face. The film's own edges are its last filled and first empty levels, wherever in the film they lie.", "the_film's_own_edges": {"r²SCAN+rVV10": {"top": {"ionisation_energy": 8.65, "electron_affinity": 3.34}, "bottom": {"ionisation_energy": 8.65, "electron_affinity": 3.34}, "gap": 5.31}, "one-shot HSE06": {"top": {"ionisation_energy": 9.43, "electron_affinity": 2.85}, "bottom": {"ionisation_energy": 9.43, "electron_affinity": 2.85}, "gap": 6.58}, "HSE06": {"top": {"ionisation_energy": 9.43, "electron_affinity": 2.96}, "bottom": {"ionisation_energy": 9.43, "electron_affinity": 2.96}, "gap": 6.47}}}, "r²SCAN+rVV10_structure": {"about": "Coordinations are Hoppe's effective ones, with their weighted bond lengths. An anion's charge is Bader's, with its hydrogens'. A face's anions are those down to 1.2 Å under its outer layer of cations.", "space_group_within_0.05_A": "P2/c", "its_cut_leaves_two_like_faces": true, "the_crystal": {"coordination": 6.7, "bond_A": 2.134, "bader_charge_e": 2.66, "anions": ["4 O on 3 cations at 2.09 Å, -1.31 e", "4 O on 4 cations at 2.20 Å, -1.36 e"]}, "layers_of_cations_from_the_top": {"coordination": [4.9, 4.9], "bond_A": [2.049, 2.049], "bader_charge_e": [2.6, 2.6]}, "spacings_between_them_A": [2.402], "their_changes_from_the_crystal's_percent": [-7.7], "each_face's_anions_and_any_foreign_ones_inside": {"top": ["2 O on 2 cations at 1.95 Å, -1.22 e", "2 O on 4 cations at 2.22 Å, -1.38 e"], "bottom": ["2 O on 2 cations at 1.95 Å, -1.22 e", "2 O on 4 cations at 2.22 Å, -1.38 e"]}, "cell_A": [[5.088, -0.46, 0.0], [-0.468, 5.086, 0.0], [0.0, 0.0, 18.5]], "fractional_positions": {"O": "0.7563 0.7455 0.6228; 0.2582 0.2542 0.6228; 0.7542 0.2471 0.5259; 0.2603 0.7526 0.5259; 0.7542 0.7471 0.4742; 0.2604 0.2526 0.4741; 0.7564 0.2455 0.3772; 0.2583 0.7542 0.3772", "Zr": "0.0072 0.9998 0.5666; 0.0074 0.4999 0.4334", "Hf": "0.5073 0.4998 0.5633; 0.5073 0.9999 0.4367"}}, "notes_on_the_results": {"doubts": ["This film has left the phase that it was cut from, so its values are those of the lowest form that was found, and its energy for each area isn't that phase's surface energy. "]}, "run_times": ["a crystal's r²SCAN+rVV10 relaxation in VASP, with steps from PET-MAD, 6 runs (12 to 24 atoms): 246 to 776 s each on 16 vCPUs (AMD EPYC, Intel Xeon).", "a search of the faces with the learned potential PET-MAD, 2 runs (12 atoms): 91 to 210 s each on 16 vCPUs (Intel Xeon).", "a film's r²SCAN+rVV10 relaxation in VASP, with steps from PET-MAD, 7 runs (12 atoms): 172 to 1,587 s each on 8 vCPUs (AMD EPYC).", "relaxations with the learned potential PET-MAD (12 atoms): 35 s on 8 vCPUs (AMD EPYC).", "a film's single points in VASP, in r²SCAN+rVV10, r²SCAN, PBEsol and the LDA, with Bader's charges by critic2 (12 atoms): 177 s on 8 vCPUs (AMD EPYC).", "a film's one-shot HSE06 single point in VASP, after one in r²SCAN+rVV10 (12 atoms): 91 s on 16 vCPUs (Intel Xeon).", "a film's HSE06 single point in VASP, after one in r²SCAN+rVV10 (12 atoms): 249 s on 16 vCPUs (Intel Xeon).", "a crystal's single points in VASP, in r²SCAN+rVV10, r²SCAN, PBEsol and the LDA, with Bader's charges by critic2 (12 atoms): 230 s on 8 vCPUs (AMD EPYC).", "a crystal's one-shot HSE06 single point in VASP, after one in r²SCAN+rVV10, 3 runs (12 atoms): 151 to 210 s each on 8 vCPUs (AMD EPYC).", "a crystal's HSE06 single point in VASP, after one in r²SCAN+rVV10 (12 atoms): 619 s on 16 vCPUs (Intel Xeon).", "a crystal's single points in VASP, in r²SCAN+rVV10, r²SCAN, PBEsol and the LDA, with Bader's charges by critic2, 2 runs (12 atoms): 261 to 322 s each on 16 vCPUs (AMD EPYC).", "a crystal's HSE06 single point in VASP, after one in r²SCAN+rVV10, 2 runs (12 atoms): 861 to 929 s each on 32 vCPUs (AMD EPYC)."]}